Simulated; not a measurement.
{"formula": "NiAl3", "space_group": "Cmcm", "property": "orbital make-up of the electronic states", "method": {"name": "r²SCAN, with Löwdin's projections of the states", "program": "our DFT code", "known_error": "In our tests on 61 crystals, our DFT code and VASP agreed within 0.05 eV on a centre and 1 point on a share nine times in ten, but another choice of orbitals often changes a share by 10 to 60% of itself, and typically moves a centre by 0.1 eV, or by 0.3 for an early metal's d and 0.7 for a metal's p."}, "notes": ["Our DFT code projects the states on free atoms' orbitals, made orthogonal by Löwdin's method, and our own script averages over energy, so counts and shares are approximate.", "A shell's centre is the mean energy of the middle 80% of its filled states, over all its element's atoms, and its marks are the means around their 10% and 90% points. Its count includes its share of the bonds, so a formally empty shell has one too.", "Energies are from the Fermi level, and states are counted down to −12 eV, or −17 for Al 3p. A shell may have gaps between its marks, so its centre is a mean and needn't be a level. Weight in a distant band can pull a mark far out, and the centre too.", "Densities of states are of both spins, and are converged to about 5%, except beside narrow peaks and in dips. Those at the Fermi level are averaged over about 0.1 eV, so beside a steep edge they take in its tail.", "The rest of the states lies in shells that aren't named, such as most elements' outer s, or in no orbital, as between the atoms. Most metals' empty p shells aren't projected on, so their neighbours' counts and shares take in part of that weight."], "caution": "The crystal's structure or ground state is in some doubt; see the notes after the results.", "values": {"filled_shells": {"Ni 3d": {"electrons_per_atom": 8.9, "centre_eV": -2.75, "lower_mark_eV": -4.0, "upper_mark_eV": -1.6}, "Al 3p": {"electrons_per_atom": 2.2, "centre_eV": -4.21, "lower_mark_eV": -8.5, "upper_mark_eV": -0.8}}, "states_at_the_fermi_level_per_eV_per_atom": 0.29, "mean_states_per_eV_per_atom_in_ranges_from_the_fermi_level": {"−1.5 to 0 eV": 0.37, "−0.3 to 0 eV": 0.33, "0 to 0.3 eV": 0.22, "0 to 1.5 eV": 0.32}, "shares_at_the_fermi_level_percent": {"Al 3p": 51, "Ni 3d": 23, "the rest": 26}, "states_at_the_fermi_level_per_eV_per_atom_of_its_element": {"Ni 3d": 0.28, "Al 3p": 0.2}}, "structure": {"cell": {"a": 3.638, "b": 8.557, "c": 7.417}, "sites": [["Ni", "4c", 0, 0.229, 0.25], ["Al", "4c", 0, 0.9395, 0.25], ["Al", "8f", 0, 0.3543, 0.5537]], "relaxed_in": "r²SCAN", "starting_structure": "a calculated one from the Alexandria database"}, "ground_state": {"method": "r²SCAN", "program": "our DFT code", "energy_above_hull_meV_per_atom": 47, "magnetic_order": "none"}, "notes_on_the_results": {"notes": ["Within 1.5 eV of the Fermi level the density of states, per eV and atom and averaged over about 0.1 eV, is highest (0.48) at the lower end of that range. Within 1.5 eV of the Fermi level it is lowest (0.19) at +0.35 eV.", "The remaining notes are on the crystal's structure and ground state.", "The crystal lies 47 meV per atom above another structure of this formula, one from the Materials Project in space group Pnma."]}, "run_times": {"this_property": ["Our DFT code, r²SCAN single point with density of states (8 atoms, 605 k-points, 3,600-point k-mesh for the density of states): 24 s on 16 vCPUs (Intel Xeon)."]}}